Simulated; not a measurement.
{"formula": "BaAu2As2", "space_group": "P2_1/m", "property": "band gap", "method": {"name": "HSE06, without phonons or spin–orbit coupling, but for the values that name the coupling", "program": "dft", "known_error": "In our tests HSE06 closed several narrow gaps, of up to 0.3 eV, and an optical one of 0.75 eV. A zero can also be false where the real crystal has a lower symmetry."}, "caution": "The crystal's structure or ground state is in some doubt; see the notes after the results.", "values": {"band_gap_eV": 0.0, "band_gap_with_spin_orbit_eV": 0.0}, "structure": {"cell": {"a": 4.796, "b": 4.685, "c": 10.332, "beta": 90.24}, "sites": [["Ba", "2e", 0.2463, 0.25, 0.249], ["Au", "2e", 0.2509, 0.25, 0.8821], ["Au", "2e", 0.7002, 0.25, 0.4936], ["As", "2e", 0.2066, 0.25, 0.6282], ["As", "2e", 0.7484, 0.25, 0.9991]], "relaxed_in": "r²SCAN", "starting_structure": "a calculated one, made by putting other elements into a structure from the Materials Project or the Crystallography Open Database and relaxing it with the learned potential PET-OMat"}, "ground_state": {"method": "r²SCAN", "program": "dft", "energy_above_hull_meV_per_atom": 55, "band_gap_eV": 0.0, "band_gap_with_spin_orbit_eV": 0.0, "magnetic_order": "none"}, "notes_on_the_results": {"notes": ["When HSE06 is made self-consistent with spin–orbit coupling, there is still no gap.", "The remaining notes are on the crystal's structure and ground state.", "Learned potentials relaxed some other structures of this formula and put them higher, and DFT didn't calculate them, so one may still be lower."]}, "run_times": {"this_property": ["HSE06 single point with band energies (10 atoms, 64 k-points, bands at 7 k-points): 28 s on 16 vCPUs (AMD EPYC).", "r²SCAN+SOC single point with band energies (10 atoms, 120 k-points, with a search for the band edges over many further k-points): 52 s on 16 vCPUs (AMD EPYC).", "HSE06+SOC single point with band energies (10 atoms, 64 k-points, bands at 3 k-points): 2.6 min on 32 vCPUs (AMD EPYC).", "Together these used 1.8 vCPU-hours."]}}